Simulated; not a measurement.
{"formula": "CaY2O4", "space_group": "Cmcm", "property": "point defect", "of": {"defect": "Y on Ca's site"}, "method": {"name": "HSE06 supercell at one k-point, with the atoms held where r²SCAN left them after a search in PBEsol, and corrected for its size", "program": "VASP 6.6.1, with our DFT code for the band gap and the permittivities, and pydefect 0.10.1 for the correction"}, "notes": ["Charges from +1 to −1 were calculated, in a supercell of 70 atoms whose images lie 9.9 Å apart. There, at one mean-value k-point, away from Γ, VASP relaxed ten defect structures with PBEsol, and then, with r²SCAN, the best at each charge that the defect held. A relaxation stops, often at its first step in the second functional, once it is predicted to gain under 4 meV more in the first or 8 meV in the second, and that gain is counted. One that runs out of steps may have up to 50 meV left. The size correction (after Kumagai and Oba) uses a static permittivity of 17 to 45 by axis.", "Only the nearest neighbours are listed, so longer bonds may be left out.", "The remaining notes are on the crystal's structure and ground state.", "The gap in r²SCAN is typically 20 to 30% too narrow, by our tests."], "caution": "Some of these results are doubtful; see the notes after them.", "values": {"host_band_gap_eV": 4.72, "stable_charges": [1, 0], "further_charges_may_be_stable": true, "transition_levels": [{"charges": "+1/0", "above_valence_band_eV": 4.7, "below_conduction_band_eV": 0.02, "kind": "shallow donor"}]}, "structure": {"cell": {"a": 3.299, "b": 10.991, "c": 10.884}, "sites": [["Ca", "4c", 0, 0.1122, 0.25], ["Y", "8f", 0, 0.3677, 0.0745], ["O", "4a", 0, 0, 0], ["O", "4c", 0, 0.4673, 0.25], ["O", "8f", 0, 0.2673, 0.6133]], "relaxed_in": "r²SCAN", "starting_structure": "a calculated one from the Materials Project"}, "ground_state": {"method": "r²SCAN", "program": "our DFT code", "energy_above_hull_meV_per_atom": 74, "magnetic_order": "none"}, "notes_on_the_results": {"notes": ["VASP then ran HSE06 on two of the defect's structures and on the perfect cell, with the atoms held. Those are the states that were stable in r²SCAN or might become so, and the hybrid hasn't tested any other charge. The valence-band top is the perfect cell's highest level, moved by r²SCAN's step from its k-point to the true top, and the gap of 4.7 eV is HSE06's by our DFT code.", "As the Fermi level rises through the gap, the defect's charge goes from +1 to 0. (+1/0) is shallow: no deeper state of its electron was found, and a hydrogen-like model with a calculated band mass of 0.81 free-electron masses binds it by roughly 0.019 eV. No negative state was found to be stable in the gap.", "Counting from the valence-band top, the study from r²SCAN's energies, in the same gap, has (+1/0) shallow, about 0.019 eV from the conduction-band bottom by a hydrogen-like model.", "At a charge of +1, it has 6 O at 2.24 to 2.48 Å, where Ca had 6 O at 2.29 to 2.59 Å.", "In HSE06 some of the charge is in a band at a charge of 0, so that state is left out.", "At a charge of −1 the extra electrons spread widely from each of the search's usual starting structures that settled in PBEsol, whose conduction band lies too low. So four distorted starting structures were relaxed again at a k-point where that band lies 0.67 eV higher. None gave a settled structure with those electrons localised in the gap. A DX centre isn't ruled out.", "These further numbers aren't settled. A state at a charge of 0 isn't counted, since some of the charge is in a band. If it is counted, then by HSE06's own states, at +1 and 0, (+1/0) lies 0.08 eV inside the conduction band. The energy of so spread an electron depends on the cell. At its one k-point, the perfect crystal's lowest empty level lies 0.35 eV above the conduction-band bottom, and the electron gains up to 0.13 eV by exchange with itself.", "A shallow level's depth isn't the hybrid's own, since the model takes its mass and permittivity from the study in r²SCAN. HSE06 often makes so wide a gap too narrow, by a few tenths of an eV or, in the widest, by over 2 eV, so levels may lie further from one edge or both than is given, and one just inside the true gap may be missed.", "The remaining notes are on the crystal's structure and ground state.", "Another structure of this formula, one from the Materials Project in space group Fd-3m, lies 17 meV per atom below the crystal."], "on_the_method": {"known_error": "This sort of defect wasn't checked systematically, but donors' levels deeper than 0.1 eV were 0.3 eV from measured ones on average, and anion vacancies' 0.5 eV."}}, "run_times": {"this_property": ["Our DFT code, r²SCAN single point (14 atoms, 81 k-points): 7 s on 4 vCPUs (AMD EPYC).", "Our DFT code, HSE06 single point (14 atoms, 24 k-points): 10 s on 16 vCPUs (AMD EPYC).", "Our DFT code, r²SCAN single point with band energies (14 atoms, 96 k-points, bands at 4 k-points): 7 s on 4 vCPUs (AMD EPYC).", "Our DFT code, r²SCAN DFPT Γ-point phonons, permittivity and Born charges with their ground state (14 atoms, 81 k-points, further k-points of its own for the field's response): 35 s on 16 vCPUs (AMD EPYC).", "pydefect, finite-size charge corrections, 12 runs: 2 to 3 s each on 4 vCPUs (AMD EPYC), summing to 25 s.", "Its runs, timed or not, include those on the perfect crystal, and the semilocal search for the defect's structures."]}}